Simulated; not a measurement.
{"formula": "Ga3VO7", "space_group": "R3m", "property": "spin–orbit splittings at the band edges", "method": {"name": "r²SCAN with spin–orbit coupling", "program": "dft", "known_error": "In our tests on 11 semiconductors with no atom heavier than tellurium, r²SCAN's split-off energies were typically 5% under the measured ones (in Carrier and Wei, arXiv:cond-mat/0403409), while its gaps are usually too narrow, and its spin splittings have had only one test against measurement (Sakano et al., arXiv:1205.3005)."}, "notes": ["The bands, and so the gap, were made self-consistent with spin–orbit coupling, with no atom moved.", "Coordinates of k are in the reciprocal axes of the conventional cell.", "The remaining notes are on the crystal's structure and ground state.", "In our tests on thirteen oxides of pentavalent V, the gap in r²SCAN was from 13% narrower than the measured one to 30% wider, and more often wider."], "structure": {"cell": {"a": 8.073, "c": 6.94}, "sites": [["Ga", "9b", 0.1253, 0.8747, 0], ["V", "3a", 0, 0, 0.5941], ["O", "3a", 0, 0, 0.8522], ["O", "9b", 0.2031, 0.7969, 0.7739], ["O", "9b", 0.2201, 0.7799, 0.1872]], "relaxed_in": "r²SCAN", "starting_structure": "a calculated one, made by putting other elements into a structure from the Materials Project or the Crystallography Open Database and relaxing it with the learned potential PET-OMat"}, "values": {"r²SCAN_gap_without_the_coupling_eV": 3.72, "r²SCAN_gap_with_the_coupling_eV": 3.71, "valence_top_at": "zone-boundary point k = (0.5, 0, 0.5)", "conduction_bottom_at": "near k = (0, 0, 0.53)", "valence_spin_splitting_meV": 0, "valence_spin_splitting_coefficient_α_eV_Å": "under 0.05", "conduction_spin_splitting_meV": 0}, "ground_state": {"method": "r²SCAN", "program": "dft", "energy_above_hull_meV_per_atom": 22, "magnetic_order": "none"}, "notes_on_the_results": {"notes": ["Without the coupling, neither edge is a threefold level that lies clear of the other bands, so no split-off energy is given.", "Spins at the valence edge: the band's two branches lie within 1 meV of each other. Near the zone-boundary point k = (0.5, 0, 0.5) they have no splitting that is linear in k, or one with a coefficient under 0.05 eV Å.", "Spins at the conduction edge: the band's two branches lie within 1 meV of each other. The edge is a valley away from the k-points at which time reversal makes them meet, so it has no Rashba coefficient."]}, "run_times": {"this_property": ["r²SCAN+SOC single point with band energies (11 atoms, 100 k-points, with a search for the band edges): 50 s on 16 vCPUs (AMD EPYC)."]}}